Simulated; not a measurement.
{"formula": "Ni2GaO4", "space_group": "Fd-3m", "property": "Raman spectrum", "method": {"name": "harmonic modes at Γ, from force constants by displacements in r²SCAN+U", "program": "The DFT code, with our own scripts for the modes and their symmetries", "known_error": "In our tests on 8 metals, half of 23 measured Raman lines were met within 2.1%, but three were 13 to 15% off."}, "notes": ["Only a few kinds of bond are examined in naming a mode's motion, so it may also stretch others.", "The lines' areas aren't calculated.", "Scattering by magnons is left out.", "The k-points can move a metal's low modes far: in our tests a denser mesh raised one by half in one metal, and made a large imaginary one real in another.", "The remaining notes are on the crystal's structure and ground state.", "r²SCAN+U can choose the wrong magnetic order, or give one to a crystal that really has none."], "caution": "Some of these results are doubtful; see the notes after them.", "structure": {"origin_choice": 2, "cell": {"a": 8.224}, "sites": [["Ni", "16c", 0, 0, 0], ["Ga", "8b", 0.375, 0.375, 0.375], ["O", "32e", 0.2439, 0.2439, 0.2439]], "relaxed_in": "r²SCAN+U (U = 2.4 eV on Ni)", "starting_structure": "a calculated one from the Open Quantum Materials Database"}, "values": {"lines_allowed_by_symmetry": 5, "strongest_line_cm-1": null, "strongest_line_percent_of_area": null, "strongest_line_efficiency_1e-9_per_cm_per_sr": null, "total_efficiency_1e-9_per_cm_per_sr": null, "lines": [{"frequency_cm-1": 146, "symmetry": "T2g", "kinetic_energy_and_motion": "Ga 67%, O 33%"}, {"frequency_cm-1": 290, "symmetry": "Eg", "kinetic_energy_and_motion": "O 100%"}, {"frequency_cm-1": 376, "symmetry": "T2g", "kinetic_energy_and_motion": "O 74%, Ga 26%"}, {"frequency_cm-1": 520, "symmetry": "T2g", "kinetic_energy_and_motion": "O 93%; stretches Ga–O"}, {"frequency_cm-1": 689, "symmetry": "A1g", "kinetic_energy_and_motion": "O 100%; stretches Ga–O"}], "optical_modes_by_where_symmetry_allows_them": {"Raman": "A1g + Eg + 3T2g", "infrared": "4T1u", "neither Raman nor infrared": "2A2u + 2Eu + T1g + 2T2u"}}, "ground_state": {"method": "r²SCAN+U", "program": "dft", "energy_above_hull_meV_per_atom": 14, "magnetic_order": "ferromagnetic"}, "notes_on_the_results": {"notes": ["In r²SCAN+U the crystal has no gap, so any laser would be in resonance.", "A separate calculation of its harmonic spectrum, by frozen waves, found no imaginary mode at its own wavevectors.", "The remaining notes are on the crystal's structure and ground state.", "Learned potentials relaxed some other structures of this formula and put them higher, and DFT didn't calculate them, so one may still be lower.", "The crystal comes out as a metal with its U, which suits insulators: a U favours moments, and an order of charges or orbitals that would open a gap can be missed."]}, "run_times": {"this_property": ["r²SCAN+U finite-difference Γ-point phonons with their ground state (14 atoms, 9×9×9 k-mesh, spin-polarised): 3.9 min on 16 vCPUs (AMD EPYC)."]}}